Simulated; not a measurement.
{"formula": "Ba2NpO2N2", "space_group": "I4/mmm", "property": "band gap", "method": {"name": "HSE06, without phonons or spin–orbit coupling", "program": "dft", "known_error": "We have no test on such magnets, and in our tests on four magnetic dioxides of actinides HSE06 missed the measured gap by 0.3 eV on average."}, "notes": ["Whether the gap is direct is judged in the zone of the magnetic cell, which is twice as large as the crystal's primitive cell and folds its bands.", "Spin–orbit coupling, which is left out, splits a partly filled f shell, and may change this gap markedly.", "The remaining notes are on the crystal's structure and ground state.", "A partly filled 5f shell has several states in r²SCAN, and a calculation can end in one that is up to 0.1 eV per atom above the lowest, with another gap and another ranking of the magnetic orders.", "The ground state's moments on neptunium are the spins alone, without the orbital moments that spin–orbit coupling brings. The real moments on neptunium, and their order, may be quite different, or they may vanish.", "r²SCAN puts the filled 5f levels of neptunium too high and the empty ones too low, so the real gap may be much wider than r²SCAN's.", "r²SCAN can choose the wrong magnetic order, or give one to a crystal that really has none."], "values": {"band_gap_eV": 1.54, "gap_type": "direct", "least_direct_gap_eV": 1.54, "band_gap_with_spin_orbit_eV": null}, "structure": {"cell": {"a": 4.241, "c": 13.815}, "sites": [["Ba", "4e", 0, 0, 0.352], ["Np", "2a", 0, 0, 0], ["O", "4e", 0, 0, 0.1575], ["N", "4c", 0, 0.5, 0]], "relaxed_in": "r²SCAN", "starting_structure": "a guess, made by putting other elements into another crystal's structure, and relaxing or resizing it with learned potentials"}, "ground_state": {"method": "r²SCAN", "program": "dft", "energy_above_hull_meV_per_atom": 0, "band_gap_eV": 1.13, "band_gap_with_spin_orbit_eV": 0.81, "magnetic_order": "antiferromagnetic"}, "notes_on_the_results": {"notes": ["HSE06 with spin–orbit coupling isn't set up here for magnets. The change that the coupling makes in r²SCAN would leave a gap of 1.23 eV, but what it does to this partly filled shell there needn't hold in HSE06."]}, "run_times": {"this_property": ["HSE06 single point with band energies, 2 runs (14 atoms, 36 k-points, bands at 4 k-points, spin-polarised): 5.4 to 5.6 min each on 16 vCPUs (Intel Xeon).", "PBEsol+U single point, 2 runs (14 atoms, 3×3×3 k-mesh, spin-polarised): 20 to 27 s each on 4 vCPUs (Intel Xeon).", "PBEsol+U search for the lowest filling of the orbitals (14 atoms, 3×3×3 k-mesh, spin-polarised, light settings): 21 s on 4 vCPUs (Intel Xeon).", "Together these used 3.0 vCPU-hours."]}}